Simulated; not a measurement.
{"defect": "a vacancy of O", "place": "3.5 Å into the amorphous Al₂O₃ from interface 2, ZnO(11-20) over amorphous Al₂O₃", "stack": "amorphous Al₂O₃ on ZnO(11-20)", "series": ["the O vacancy in a stack of amorphous Al₂O₃ on ZnO(11-20), by its depth at interface 2, ZnO(11-20) over amorphous Al₂O₃"], "model": "The clean cell has 253 atoms and is 11.2 × 10.4 Å in the plane. It repeats 13 Å of ZnO and 12 Å of amorphous Al₂O₃, with no vacuum. The periodic stack has 13 Å of ZnO(11-20), at its own lattice, and 12 Å of amorphous Al₂O₃, with two abrupt interfaces and no hydrogen. The glass was melted and quenched between the crystal's faces, with springs to keep the crystal whole, on the learned potential NEP89, and then annealed on the learned potential PET-MAD, while a restraint kept the layers from polarising along the normal. This one was chosen from 8 that r²SCAN relaxed, by their energies, gaps, built-in fields and odd coordinations. r²SCAN aged it by keeping whichever of 210 local disturbances lowered it without ordering the glass further, and relaxed its atoms and its period. One that lowered it by 0.3 eV, at rough settings, wasn't kept. It is one model of many possible local structures. The disorder of so small a cell leaves a built-in field of about 0.7 V/nm in the film, in HSE06, which shifts its levels with depth.", "method": "Plane-wave PAW DFT in our DFT code, with waves that fade out about a cutoff of 510 eV and end at 561, the one k-point (¼, ¼, ¼) and 0.01 eV of Gaussian smearing. The meta-GGA r²SCAN and the screened hybrid HSE06 each relaxed all the atoms, at a fixed lattice. The learned potential PET-MAD, which knows no charge, relaxed 126 starts near this site and proposed 19 forms. Rough neutral single points, and then the relaxed states' orbitals, suggested which charges could be stable with the Fermi level between about -0.4 and 4.1 eV on HSE06's scale below. No charge past ±4 was tried, nor past ±2 in a cell that differs from the clean one only by an O atom or an added H. r²SCAN relaxed the likeliest forms, and some that were built by rule, with the charge +2, +1 or 0. In each charge that it held, it also relaxed any new form among the lowest two that another learned potential found from those forms and 32 or more distortions. That search had two rounds, whose starts and forms are counted together, repeats included. The second had more and other distortions, and handed up to twice as many forms to r²SCAN. HSE06 relaxed the lowest of them and further starts, with the charge +2, +1 or 0. Each charge's lowest state was then solved again, in every functional, with a free spin and a search for lower electronic states. A charge counts only if it stays at the defect. Its periodic images are removed by this study's own solution of Komsa and Pasquarello's model, with a Gaussian charge and a fitted dipole between layers of calculated permittivity, lined up at the far atoms. As a check, HSE06 relaxed each state again in a cell of twice the area, without that search. A layer's band edges are calculated apart, in the same functional on a k-mesh, and lined up by the potential at its inner atoms. They are the bulk material's, and lack a thin layer's confinement, though a monolayer's are those of the lone sheet. A crystal's have r²SCAN's shift from spin–orbit coupling, which nothing else has, and a glass's lie in the tails of its bands. No energy has vibrations or temperature.", "known_errors": "Against 10 measured levels of dangling bonds at Si and SiC under SiO₂, HSE06 was 0.58 eV off on average (28% of the gap). That failed our check, as it did no better between like cases than predicting no change. On Si its +1/0 levels were on average 0.31 eV too low (28%), and its 0/−1 levels 0.13 eV too high (12%). On SiC those of a C adatom over a second-layer C, which may not be the measured centre, were 2.01 eV too high (62%). Against 46 measured levels of main-group defects in bulk crystals, placed in the middle of such stacks' channels, HSE06 gave a value for 43, and was 0.13 eV off on average (7% of the gap). That missed our marks, but beat predicting no change between like cases. Against 24 measured levels of transition metals placed likewise, HSE06 was 0.18 eV off on average (13% of the gap). That passed our check. Against 9 measured levels in insulators, which are less surely assigned, HSE06 gave a value for 7, and was 0.54 eV off on average (8% of the insulator's calculated gap), mostly too low. That missed our marks, but beat predicting no change between like cases. Against 36 measured valence offsets at insulators, HSE06 was 0.73 eV off on average (36% of their size), mostly too low. That missed our marks, but beat predicting no change between like cases. HSE06's isotropic hyperfine couplings were a median of 22% from 9 measured ones. That missed our marks, but beat predicting no change between like cases. This stack's HSE06 barrier for holes from ZnO into amorphous Al₂O₃, as a mean over its interfaces, is 0.93 eV (85%) under the median of 2 laboratories' measurements. A 4×4 k-mesh moved r²SCAN's formation energies of seven defects by up to 0.03 eV (about 1%) in a stack on Si that is 12 Å wide, and a Si vacancy's by 0.18 eV (about 5%) in one of 11 Å. The search for forms had one round unless the method says two, and it can miss a lower one, above all in a glass. After one round, a harder search put some charge over 0.1 eV lower in r²SCAN in 18 of 70 random defects, by 0.55 eV on average (19% of those formation energies) and up to 1.3. After two, a third round did so in 8 of 50 others, by 0.47 eV on average (23% of those formation energies) and up to 1.0. A state with fewer than two unpaired electrons had our DFT code's light search for lower electronic states, and its standard one lowered none of 180 such states. In 139 defects, VASP's r²SCAN levels on the same structures differed by 0.02 eV on average (0.8% of the first layer's HSE06 gap).", "notes": ["In r²SCAN charge +2 lies 2.08 eV lower, by its relaxation alone, once the defect has moved to a site nearby, which isn't counted here.", "In HSE06's charge +2 and +1 the atoms that have moved or rebonded reach nearly or right across the cell, so that form may need its own periodic images. ", "No vacancy was annealed. An ionic glass can close up around an ionised one, so charge +2 may reach lower forms, which would raise its levels. In two bulk cells of amorphous IGZO, anneals gained 0.5 to 0.9 eV, though much of that may have been the glass's own ageing.", "The defect may have further levels in its own layer's wider gap, since a charge whose orbital lies in the bands of ZnO can't be kept on it here.", "At a level outside the gap of ZnO, one of the two charges would in time give its carrier to those bands. It stays at the defect here, since this thin cell's gap is wider or its own atoms hold it."], "conventions": "Edges, levels and orbitals count from each functional's own valence edge of ZnO, where that layer comes nearest to the defect. A formation energy has the Fermi level there, and exchanges atoms with O₂ molecules. Atoms keep their numbers in the clean stack. The near atoms' places count from the defect's centre, with z across the layers. Each is at its periodic image nearest that, so a bond may cross the cell's edge. An IAO charge is an atom's charge in our DFT code's intrinsic atomic orbitals. A distortion includes any shift of whole layers against each other, which so small a cell can exaggerate.", "the_site_in_the_clean_stack_in_HSE06": {"atoms": [{"atom": "O117", "bonds_angstrom": ["Al 1.776", "Al 1.797", "Al 1.815"], "bond_angles_degrees": [111.4, 123.4, 125.2], "iao_charge": -0.9}], "distances_between_its_neighbours_angstrom": [2.97, 3.15, 3.21]}, "band_edges_eV": {"HSE06": {"ZnO": {"valence": 0.0, "conduction": 2.52}, "amorphous Al₂O₃": {"valence": -0.37, "conduction": 5.06}}, "HISS": {"ZnO": {"valence": 0.0, "conduction": 3.44}, "amorphous Al₂O₃": {"valence": -0.46, "conduction": 6.04}}, "TASK": {"ZnO": {"valence": 0.0, "conduction": 2.21}, "amorphous Al₂O₃": {"conduction": 5.55}}, "r²SCAN": {"ZnO": {"valence": 0.0, "conduction": 1.24}, "amorphous Al₂O₃": {"valence": -0.47, "conduction": 3.9}}, "G₀W₀ from HSE06, in the bulk crystal, on HSE06's scale, with no like correction to the defect's levels": {"known_error": "G₀W₀'s edges aren't shown to be better than the hybrids'. It has no vertex terms or vibrations, its gap of Si is 1.41 eV, or 26% over the 1.12 measured at room temperature, and a start from r²SCAN made seven crystals' gaps 6 to 15% narrower.", "ZnO": {"valence": -1.18, "conduction": 2.63}}}, "lowest held charges as the Fermi level rises through the gap of ZnO": {"HSE06": ["+2"], "HISS": ["+2"], "TASK": ["+2", "+1"], "r²SCAN": ["+2"]}, "charge_transition_levels": [{"charges": "+2/+1", "eV": {"HSE06": 2.88, "HISS": 3.58, "TASK": 1.98, "r²SCAN": 2.02}, "against ZnO": {"over the conduction edge": ["HSE06", "HISS", "r²SCAN"], "in the gap": ["TASK"]}, "in_HSE06": {"both_charges_can_be_the_lowest": true, "mass_weighted_distortion_angstrom_root_u": 7.5, "note": "The two charges differ in their bonds, so the distortion and any relaxation energy include that rebonding, which may have a barrier.", "from the edges of ZnO, eV": {"over_valence": 2.88, "under_conduction": -0.35}, "from the edges of amorphous Al₂O₃, eV": {"over_valence": 3.25, "under_conduction": 2.19}, "at the fixed atoms of charge +1": {"vertical_level_eV": 0.71, "relaxation_energy_eV": 2.17}}}, {"charges": "+1/0", "eV": {"HSE06": 3.22, "HISS": 3.98, "TASK": 2.46, "r²SCAN": 2.18}, "against ZnO": {"over the conduction edge": ["HSE06", "HISS", "TASK", "r²SCAN"]}, "in_HSE06": {"both_charges_can_be_the_lowest": true, "mass_weighted_distortion_angstrom_root_u": 7.4, "note": "The two charges differ in their bonds, so the distortion and any relaxation energy include that rebonding, which may have a barrier.", "from the edges of ZnO, eV": {"over_valence": 3.22, "under_conduction": -0.69}, "from the edges of amorphous Al₂O₃, eV": {"over_valence": 3.59, "under_conduction": 1.85}, "at the fixed atoms of charge 0": {"vertical_level_eV": 1.54, "relaxation_energy_eV": 1.68}}}], "U = E(q+1) + E(q−1) − 2E(q), in eV, by q": {"+1": {"HSE06": 0.34, "HISS": 0.39, "TASK": 0.49, "r²SCAN": 0.16}}, "charge_states": [{"charge": "+2", "formation_energy_eV": {"r²SCAN": 2.5}, "in_HSE06": {"net_spin_moment_mu_B": 0, "atoms": [{"atom": "Al156", "bonds_angstrom": {"O226": 1.72, "O237": 1.729, "O242": 1.755, "O181": 1.95}, "bond_angles_degrees": [89.8, 99.1, 106.1, 107.0, 118.7, 127.3], "iao_charge": 1.37, "iao_charge_in_the_clean_stack": 1.35}, {"atom": "Al171", "bonds_angstrom": {"O118": 1.716, "O234": 1.76, "O211": 1.779, "O210": 1.784}, "bond_angles_degrees": [90.2, 98.6, 101.0, 102.7, 115.6, 147.9], "iao_charge": 1.35, "iao_charge_in_the_clean_stack": 1.32}, {"atom": "Al147", "bonds_angstrom": {"O126": 1.76, "O216": 1.805, "O202": 1.857, "O190": 1.897}, "bond_angles_degrees": [88.4, 93.8, 101.6, 102.4, 122.6, 152.5], "iao_charge": 1.25, "iao_charge_in_the_clean_stack": 1.27}, {"atom": "Zn3", "bonds_angstrom": {"O126": 1.969, "O112": 2.036, "O225": 2.074, "O228": 2.113, "O208": 2.276}, "iao_charge": 1.51, "iao_charge_in_the_clean_stack": 1.51}, {"atom": "O216", "bonds_angstrom": {"Al147": 1.805, "Zn6": 1.991, "Zn16": 2.02, "Zn4": 2.148}, "bond_angles_degrees": [85.9, 87.0, 91.3, 102.7, 106.0, 162.3], "iao_charge": -1.23, "iao_charge_in_the_clean_stack": -1.37}, {"atom": "Zn4", "bonds_angstrom": {"O182": 1.913, "O107": 1.932, "O245": 1.975, "O216": 2.148}, "bond_angles_degrees": [88.0, 90.1, 109.8, 115.2, 116.4, 128.4], "iao_charge": 1.49, "iao_charge_in_the_clean_stack": 1.48}, {"atom": "O228", "bonds_angstrom": {"Al161": 1.814, "Zn15": 1.993, "Zn5": 1.993, "Zn3": 2.113}, "bond_angles_degrees": [91.9, 93.4, 94.6, 111.2, 112.6, 135.1], "iao_charge": -1.23, "iao_charge_in_the_clean_stack": -1.25}, {"atom": "O118", "bonds_angstrom": {"Al171": 1.716, "Al165": 1.874}, "bond_angles_degrees": [109.4], "iao_charge": -0.89, "iao_charge_in_the_clean_stack": -0.88}], "distances_across_the_defect_angstrom": {"Al156–Al171": 4.1, "Al171–Al147": 4.26, "Al156–Al147": 4.48}, "new_bonds_angstrom": {"Zn3–O228": 2.11, "Zn4–O216": 2.15, "Al141–O231": 1.93, "Al147–O216": 1.8, "Al156–O181": 1.95}, "broken_bonds_angstrom": {"Zn3–O216": 3.1, "Zn4–O228": 3.09, "O118–Al168": 2.44, "Al147–O231": 2.38, "Al153–O231": 2.89, "Al176–O207": 2.74}, "largest_move_of_a_host_atom_angstrom": {"within 5 Å": 0.95, "beyond": 0.65}, "included_correction_for_periodic_images_eV": 0.37, "near_atoms_angstrom": {"Al171": [0.49, -1.31, -1.43], "O118": [1.82, -0.23, -1.37], "O211": [-0.79, -2.17, -0.55], "O190": [-1.02, 1.39, 1.88], "Al147": [-1.45, -0.42, 2.26], "Al156": [0.44, 2.66, -0.4], "O226": [1.5, 2.27, 0.89], "O242": [-1.31, 2.52, -0.41], "O234": [-0.41, -0.74, -2.84], "O231": [0.86, -0.65, 2.79], "O202": [-2.72, -0.8, 0.96], "O237": [1.31, 2.33, -1.86], "Al163": [-2.53, -2.04, -0.33], "O126": [-1.07, -2.14, 2.32], "Al153": [0.72, 2.23, 2.58], "Al165": [1.84, 0.82, -2.92], "O210": [1.38, -2.83, -1.65], "O216": [-1.89, -0.08, 3.97], "Zn6": [0.03, 0.01, 4.49], "O181": [0.86, 4.56, -0.58], "O245": [0.06, 2.01, 4.25], "Zn4": [-1.91, 2.06, 4.16], "O182": [-3.03, 3.01, 2.93], "Zn3": [-1.9, -3.17, 3.78], "O208": [0.34, -3.42, 4.07], "O225": [-3.46, -3.73, 2.52], "Al161": [-3.13, 4.9, 2.63], "Zn16": [-2.83, -0.1, 5.76], "Zn5": [0.07, 5.03, 4.08], "O228": [-1.91, 5.15, 3.95], "O107": [-2.81, 1.91, 5.87], "O112": [-2.71, -3.15, 5.64], "Zn15": [-2.74, -5.19, 5.76]}}, "higher_forms_without_the_electronic_search": {"HSE06": [{"eV_higher": 0.23, "net_spin_moment_mu_B": 0, "new_bonds_angstrom": {"Al147–O216": 1.85, "Al156–O181": 1.93}, "broken_bonds_angstrom": {"O118–Al168": 2.29, "Al176–O207": 2.71}}], "r²SCAN": [{"eV_higher": 0.18, "net_spin_moment_mu_B": 0, "new_bonds_angstrom": {"Al147–O216": 1.85, "Al156–O181": 1.94}, "broken_bonds_angstrom": {"O118–Al168": 2.32, "Al176–O207": 2.78}}]}}, {"charge": "+1", "formation_energy_eV": {"HSE06": 3.2, "HISS": 3.01, "r²SCAN": 4.52}, "in_HSE06": {"net_spin_moment_mu_B": 1, "atoms": [{"atom": "Al156", "bonds_angstrom": {"O226": 1.762, "O237": 1.795, "O242": 1.825}, "bond_angles_degrees": [96.7, 104.9, 122.2], "iao_charge": 1.11, "iao_charge_in_the_clean_stack": 1.35}, {"atom": "Al171", "bonds_angstrom": {"O118": 1.789, "O234": 1.797, "O211": 1.815, "O210": 1.815}, "bond_angles_degrees": [85.9, 88.5, 100.3, 100.7, 104.0, 159.0], "iao_charge": 1.15, "iao_charge_in_the_clean_stack": 1.32}, {"atom": "Al147", "bonds_angstrom": {"O126": 1.748, "O216": 1.816, "O202": 1.842, "O190": 1.887}, "bond_angles_degrees": [90.8, 94.0, 100.1, 104.2, 123.5, 148.9], "iao_charge": 1.24, "iao_charge_in_the_clean_stack": 1.27}, {"atom": "Zn3", "bonds_angstrom": {"O126": 1.944, "O112": 2.043, "O225": 2.074, "O228": 2.107}, "bond_angles_degrees": [77.3, 86.6, 92.4, 105.4, 127.3, 144.9], "iao_charge": 1.51, "iao_charge_in_the_clean_stack": 1.51}, {"atom": "O216", "bonds_angstrom": {"Al147": 1.816, "Zn6": 2.003, "Zn16": 2.018, "Zn4": 2.117}, "bond_angles_degrees": [86.8, 88.0, 91.5, 102.7, 107.9, 160.0], "iao_charge": -1.23, "iao_charge_in_the_clean_stack": -1.37}, {"atom": "Zn4", "bonds_angstrom": {"O182": 1.908, "O107": 1.941, "O245": 1.977, "O216": 2.117}, "bond_angles_degrees": [88.3, 90.1, 111.1, 115.0, 115.3, 127.6], "iao_charge": 1.49, "iao_charge_in_the_clean_stack": 1.48}, {"atom": "O228", "bonds_angstrom": {"Al161": 1.83, "Zn15": 1.996, "Zn5": 2.016, "Zn3": 2.107}, "bond_angles_degrees": [91.3, 93.1, 94.6, 111.4, 112.9, 134.7], "iao_charge": -1.23, "iao_charge_in_the_clean_stack": -1.25}, {"atom": "O231", "bonds_angstrom": {"Al162": 1.772, "Al141": 1.912, "Zn6": 1.974}, "bond_angles_degrees": [106.3, 110.8, 112.7], "iao_charge": -1.01, "iao_charge_in_the_clean_stack": -0.98}], "distances_across_the_defect_angstrom": {"Al156–Al171": 2.98, "Al156–Al147": 3.7, "Al171–Al147": 4.03}, "new_bonds_angstrom": {"Zn3–O228": 2.11, "Zn4–O216": 2.12, "Al141–O231": 1.91, "Al147–O216": 1.82, "Al162–O183": 2.07}, "broken_bonds_angstrom": {"Zn3–O216": 3.17, "Zn4–O228": 3.06, "Al147–O231": 2.49, "Al153–O231": 2.93}, "largest_move_of_a_host_atom_angstrom": {"within 5 Å": 0.93, "beyond": 0.66}, "hirshfeld_spins": {"Al156": 0.35, "Al171": 0.24, "O118": 0.09}, "hyperfine_couplings_MHz": [{"atom": "Al156", "isotope": "Al-27", "isotropic": 549.5, "principal_values": [520.9, 521.3, 606.4]}, {"atom": "Al171", "isotope": "Al-27", "isotropic": 147.9, "principal_values": [132.2, 133.1, 178.3]}, {"atom": "O118", "isotope": "O-17", "isotropic": -61.7, "principal_values": [-90.4, -47.5, -47.2]}, {"atom": "O211", "isotope": "O-17", "isotropic": -34.2, "principal_values": [-43.9, -29.5, -29.2]}], "localised_orbitals": [{"eV": 1.49, "spin": "up", "filling": 1.0, "share_on_the_near_atoms": 0.92, "largest_shares": {"Al156": 0.34, "Al171": 0.22, "O118": 0.11}}, {"eV": 4.13, "spin": "down", "filling": 0.0, "share_on_the_near_atoms": 0.53, "largest_shares": {"Al156": 0.18, "Al171": 0.13, "O118": 0.05, "O211": 0.03}}], "included_correction_for_periodic_images_eV": 0.08, "near_atoms_angstrom": {"Al156": [0.27, 1.64, -0.31], "Al171": [0.44, -1.19, -1.25], "O190": [-0.98, 1.35, 1.78], "O118": [1.99, -0.31, -1.4], "O211": [-0.84, -2.26, -0.54], "Al147": [-1.49, -0.42, 2.21], "O226": [1.49, 2.14, 0.86], "O242": [-1.36, 2.44, -0.42], "O234": [-0.36, -0.72, -2.79], "O231": [0.93, -0.65, 2.79], "O202": [-2.76, -0.85, 0.95], "O237": [1.16, 2.19, -1.78], "Al163": [-2.56, -2.06, -0.37], "O126": [-1.05, -2.1, 2.38], "O210": [1.31, -2.72, -1.66], "Al153": [0.79, 2.26, 2.55], "Al165": [1.85, 0.77, -2.92], "Al141": [0.68, -2.53, 2.53], "Al162": [2.67, -0.38, 2.85], "O216": [-1.88, -0.02, 3.94], "Zn6": [0.06, 0.01, 4.43], "O245": [0.08, 2.03, 4.2], "Zn4": [-1.89, 2.09, 4.14], "O182": [-2.99, 3.01, 2.87], "Zn3": [-1.89, -3.18, 3.76], "O225": [-3.45, -3.73, 2.51], "Al161": [-3.12, 4.89, 2.59], "Zn16": [-2.8, -0.08, 5.74], "Zn5": [0.12, 5.04, 4.03], "O228": [-1.89, 5.14, 3.92], "O107": [-2.78, 1.93, 5.85], "O112": [-2.69, -3.16, 5.64], "Zn15": [-2.71, -5.19, 5.73]}}, "higher_forms_without_the_electronic_search": {"r²SCAN": [{"eV_higher": 0.24, "net_spin_moment_mu_B": 1, "new_bonds_angstrom": {"Al147–O216": 1.86}}]}}, {"charge": "0", "formation_energy_eV": {"HSE06": 6.42, "HISS": 6.99, "r²SCAN": 6.69}, "in_HSE06": {"net_spin_moment_mu_B": 0, "atoms": [{"atom": "Al156", "bonds_angstrom": {"O226": 1.815, "O237": 1.862, "O242": 1.89, "Al171": 2.658}, "bond_angles_degrees": [91.6, 94.1, 102.5, 112.6, 121.8, 122.4], "iao_charge": 0.9, "iao_charge_in_the_clean_stack": 1.35}, {"atom": "Al171", "bonds_angstrom": {"O234": 1.858, "O211": 1.88, "O210": 1.894, "O118": 1.911, "Al156": 2.658}, "iao_charge": 0.92, "iao_charge_in_the_clean_stack": 1.32}, {"atom": "Al147", "bonds_angstrom": {"O126": 1.759, "O216": 1.844, "O202": 1.859, "O190": 1.874}, "bond_angles_degrees": [87.6, 93.4, 99.8, 106.6, 117.7, 152.9], "iao_charge": 1.22, "iao_charge_in_the_clean_stack": 1.27}, {"atom": "Zn3", "bonds_angstrom": {"O126": 1.961, "O112": 2.039, "O225": 2.066, "O208": 2.255}, "bond_angles_degrees": [75.6, 93.1, 97.3, 102.9, 132.0, 167.0], "iao_charge": 1.51, "iao_charge_in_the_clean_stack": 1.51}, {"atom": "O216", "bonds_angstrom": {"Al147": 1.844, "Zn16": 1.964, "Zn6": 1.967}, "bond_angles_degrees": [91.7, 99.4, 161.5], "iao_charge": -1.23, "iao_charge_in_the_clean_stack": -1.37}, {"atom": "O231", "bonds_angstrom": {"Al162": 1.767, "Al141": 1.912, "Zn6": 1.98}, "bond_angles_degrees": [106.2, 112.7, 117.0], "iao_charge": -1.02, "iao_charge_in_the_clean_stack": -0.98}, {"atom": "Al153", "bonds_angstrom": {"O226": 1.824, "O197": 1.833, "O245": 1.844, "O121": 1.898, "O190": 2.072}, "iao_charge": 1.21, "iao_charge_in_the_clean_stack": 1.19}], "distances_across_the_defect_angstrom": {"Al156–Al171": 2.66, "Al156–Al147": 3.53, "Al171–Al147": 3.82}, "new_bonds_angstrom": {"Al141–O231": 1.91, "Al147–O216": 1.84, "Al156–Al171": 2.66, "Al162–O183": 2.1}, "broken_bonds_angstrom": {"Zn3–O216": 2.42, "Al147–O231": 2.43, "Al153–O231": 2.96}, "largest_move_of_a_host_atom_angstrom": {"within 5 Å": 0.86, "beyond": 0.33}, "localised_orbitals": [{"eV": -0.15, "spin": "both", "filling": 1.0, "share_on_the_near_atoms": 0.54, "largest_shares": {"O126": 0.41, "O216": 0.13, "O208": 0.1, "O211": 0.08}}, {"eV": 2.21, "spin": "both", "filling": 1.0, "share_on_the_near_atoms": 0.92, "largest_shares": {"Al171": 0.27, "O118": 0.09}}], "included_correction_for_periodic_images_eV": -0.02, "near_atoms_angstrom": {"Al156": [0.25, 1.44, -0.31], "Al171": [0.45, -1.08, -1.12], "O190": [-1.03, 1.37, 1.89], "O211": [-0.86, -2.33, -0.6], "Al147": [-1.44, -0.45, 2.15], "O118": [2.2, -0.39, -1.46], "O226": [1.44, 2.17, 0.85], "O242": [-1.37, 2.4, -0.38], "O234": [-0.3, -0.74, -2.79], "O237": [1.19, 2.12, -1.77], "O231": [0.88, -0.67, 2.83], "O202": [-2.79, -0.86, 0.94], "O126": [-1.03, -2.16, 2.16], "Al163": [-2.54, -2.07, -0.37], "O210": [1.32, -2.68, -1.65], "Al153": [0.72, 2.27, 2.53], "Al165": [1.89, 0.74, -2.91], "Al141": [0.67, -2.53, 2.47], "Al162": [2.62, -0.36, 2.83], "O121": [2.44, 1.6, 2.99], "O216": [-1.87, -0.42, 3.94], "Zn6": [-0.02, 0.05, 4.43], "O245": [0.04, 2.06, 4.23], "O197": [0.69, 4.1, 2.41], "Zn3": [-1.91, -2.84, 3.78], "O208": [0.27, -3.35, 4.06], "O225": [-3.42, -3.75, 2.71], "Zn16": [-2.77, 0.0, 5.63], "O112": [-2.69, -3.14, 5.64]}}, "change of HSE06's formation energy in a cell of twice the area, eV": 0.05, "higher_forms_without_the_electronic_search": {"r²SCAN": [{"eV_higher": 0.23, "net_spin_moment_mu_B": 0, "new_bonds_angstrom": {"Al147–O216": 1.92, "Al156–Al171": 2.73}}, {"eV_higher": 0.31, "net_spin_moment_mu_B": 0}]}}], "to_add_to_HSE06's_formation_energies_eV": {"with O from amorphous Al₂O₃ that is in equilibrium with the element Al": -5.0}, "agreement_of_the_functionals": {"formation_energies_of_one_sign": "2 of 3"}, "run_times": ["r²SCAN relaxation in our DFT code, 22 runs (252 to 253 atoms): 71 to 549 s each on 16 vCPUs (AMD EPYC, AMD EPYC 9755, Intel Xeon, Intel Xeon 6975P-C).", "search of the defect's forms with the learned potential PET-MAD, 2 runs (252 atoms): 644 to 880 s each on 16 vCPUs (AMD EPYC).", "r²SCAN single point with a search for lower states in our DFT code, 4 runs (252 to 253 atoms): 106 to 218 s each on 16 vCPUs (AMD EPYC, Intel Xeon).", "r²SCAN rough single points on the proposed forms in our DFT code, 6 runs (252 atoms): 44 to 119 s each on 16 vCPUs (AMD EPYC, AMD EPYC 9R45, Intel Xeon).", "relaxations with a learned potential, and not DFT, 6 runs (252 atoms): 10 to 18 s each on one shared H100.", "HSE06 relaxation in our DFT code, 5 runs (252 to 253 atoms): 286 to 1,390 s each on 16 vCPUs (AMD EPYC, Intel Xeon, Intel Xeon 6975P-C).", "HSE06 single point with a search for lower states in our DFT code (253 atoms): 45 s on one H200.", "HSE06 single point with a search for lower states in our DFT code, 5 runs (252 atoms): 619 to 1,346 s each on 32 vCPUs (AMD EPYC, AMD EPYC 9755).", "HISS single point with a search for lower states in our DFT code, 3 runs (252 atoms): 531 to 1,424 s each on 32 vCPUs (AMD EPYC, AMD EPYC 9755, Intel Xeon).", "HISS single point with a search for lower states in our DFT code (253 atoms): 56 s on one H200.", "TASK single point with a search for lower states in our DFT code, 4 runs (252 to 253 atoms): 121 to 236 s each on 16 vCPUs (AMD EPYC, Intel Xeon).", "HSE06 relaxation in our DFT code (506 atoms): 1,159 s on 60 vCPUs (Intel Xeon).", "HSE06 relaxation in our DFT code, 3 runs (505 atoms): 43 to 85 s each on one H100."]}